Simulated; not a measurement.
{"formula": "Mg6Pt2Ag", "space_group": "P-3m1", "property": "electric field gradients and quadrupole couplings", "method": {"name": "r²SCAN", "program": "dft", "known_error": "These runs use's own PAW data, which differ from the ground state's."}, "notes": ["The gradients are for atoms at rest. Vzz is the tensor's principal value of largest size. A coupling is the size of eQVzz/h, for the isotope's tabulated quadrupole moment Q (Stone, IAEA, INDC(NDS)-0833, 2021). A site's number counts its element's sites in the structure's order.", "Spin–orbit coupling is left out, which can move the gradients at and beside Pt. In our tests it moved some heavy elements' by next to nothing, and Bi's in Bi₂Se₃ by over half.", "We haven't compared a gradient at Pt with measurement, so the known error doesn't cover it."], "caution": "Some of these results are doubtful; see the notes after them.", "values": {"sites": {"Mg1": {"Vzz_1e21_V_per_m2": 1.34, "asymmetry": 0.0, "isotope": "25Mg", "quadrupole_coupling_size_MHz": 6.45, "highest_NQR_line_MHz": 1.94}, "Mg2": {"Vzz_1e21_V_per_m2": 0.15, "asymmetry": 0.0, "isotope": "25Mg", "quadrupole_coupling_size_MHz": 0.734, "highest_NQR_line_MHz": 0.22}, "Mg3": {"Vzz_1e21_V_per_m2": -1.29, "asymmetry": 0.0, "isotope": "25Mg", "quadrupole_coupling_size_MHz": 6.21, "highest_NQR_line_MHz": 1.86}, "Pt": {"Vzz_1e21_V_per_m2": -2.96, "asymmetry": 0.0, "Vzz_axis": "along c (towards a neighbouring Mg)"}, "Ag": {"Vzz_1e21_V_per_m2": 1.31, "asymmetry": 0.0}}}, "structure": {"cell": {"a": 4.606, "c": 8.607}, "sites": [["Mg", "2c", 0, 0, 0.306], ["Mg", "2d", "1/3", "2/3", 0.0961], ["Mg", "2d", "1/3", "2/3", 0.437], ["Pt", "2d", "1/3", "2/3", 0.7539], ["Ag", "1a", 0, 0, 0]], "relaxed_in": "r²SCAN", "starting_structure": "a calculated one from the Alexandria database"}, "ground_state": {"method": "r²SCAN", "program": "dft", "energy_above_hull_meV_per_atom": 67, "magnetic_order": "none"}, "notes_on_the_results": {"notes": ["At Pt, a coarser mesh of k-points changes the gradient by 17%.", "By Löwdin's projections in the DFT code, Pt's d orbitals hold 9.48 electrons, and dxy + dx²−y² − (dxz + dyz)/2 − dz² is +0.01, with z along the axis of Vzz. These counts move charge from anions to cations, so they compare only between sites with like neighbours, and to about 0.03 electron. A positive imbalance makes Vzz more positive, but uneven p orbitals, which aren't counted, often outweigh it.", "The gradient at Pt is what is left of large parts that cancel.", "At Mg1, Mg2, Mg3 and Ag, a coarser mesh of k-points may change the gradient by up to a quarter, or by 0.04 × 10²¹ V/m² where it is small."]}, "run_times": {"this_property": ["r²SCAN single point with electric field gradients (9 atoms, 3,087 k-points): 68 s on 4 vCPUs (Intel Xeon).", "r²SCAN single point with electric field gradients on a coarser k-mesh as a check (9 atoms, 1,536 k-points): 52 s on 4 vCPUs (Intel Xeon).", "r²SCAN single point (9 atoms, 726 k-points): 20 s on 4 vCPUs (AMD EPYC).", "Together these used 9.3 vCPU-minutes."]}}